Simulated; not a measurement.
{"formula": "ThNi", "space_group": "Pnma", "property": "a calculation that gave no result", "of": {"calculation": "the spins' linear response", "settings": {"transition": "Curie", "functional": "r2SCAN"}}, "method": {"name": "the spins' linear response, for the crystal as relaxed in r²SCAN", "program": "dft"}, "caution": "The crystal's structure or ground state is in some doubt; see the notes after the results.", "structure": {"cell": {"a": 14.01, "b": 4.272, "c": 5.728}, "sites": [["Th", "4c", 0.0338, 0.25, 0.2474], ["Th", "4c", 0.2838, 0.25, 0.0503], ["Ni", "4c", 0.1044, 0.25, 0.7666], ["Ni", "4c", 0.3554, 0.25, 0.5412]], "relaxed_in": "r²SCAN", "starting_structure": "a measured one from the Crystallography Open Database"}, "ground_state": {"method": "r²SCAN", "program": "dft", "energy_above_hull_meV_per_atom": 0, "magnetic_order": "ferromagnetic", "kind_of_order_is_decided_in_this_method": false}, "notes_on_the_results": {"notes": ["The calculation in r²SCAN gave no ordering temperature. The response didn't end in the time that it was given, so there are no values.", "The remaining notes are on the crystal's structure and ground state.", "The magnetic order is undecided, since the lowest states are too close to rank with confidence. DFT often gives a metal weak moments that the real one lacks, so this one's may not be real."]}, "run_times": {"this_calculation": ["r²SCAN single point (16 atoms, 48 k-points, spin-polarised, light settings): 47 s on 4 vCPUs (AMD EPYC).", "r²SCAN single point with exchange couplings, unfinished (16 atoms, 324 k-points, spin-polarised): 5.0 h on 16 vCPUs (AMD EPYC).", "Together these used 80 vCPU-hours."]}}